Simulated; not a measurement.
{"formula": "LiBaPuTe3", "space_group": "Cmcm", "property": "refractive index and optical absorption", "method": {"name": "r²SCAN+rVV10 by independent particles, moved to HSE06's gap, without excitons, local fields, phonons or spin–orbit coupling", "program": "dft", "known_error": "We have no test on magnets, and in our tests on 54 other crystals with direct gaps over 1.2 eV, it missed the refractive index measured below the gap by 3% on average."}, "notes": ["Spin–orbit coupling, which is left out, splits a partly filled f shell, and may change the gap and this spectrum markedly.", "The onsets share the error of HSE06's gap. We have no test on such magnets, and in our tests on four magnetic dioxides of actinides HSE06 missed the measured gap by 0.3 eV on average.", "The remaining notes are on the crystal's structure and ground state.", "A partly filled 5f shell has several states in r²SCAN, and a calculation can end in one that is up to 0.1 eV per atom above the lowest, with another gap and another ranking of the magnetic orders.", "With moments on an open 5f shell, the gap in r²SCAN+rVV10 was typically one to two thirds of HSE06's in our tests, both without spin–orbit coupling, which may narrow them.", "With spin–orbit coupling a gap in r²SCAN+rVV10 is usually too narrow, so it needn't be nearer the real one than the gap without.", "r²SCAN+rVV10 can choose the wrong magnetic order, or give one to a crystal that really has none."], "caution": "Some of these results are doubtful; see the notes after them.", "values": {"refractive_index_at_long_wavelengths": 2.51, "electronic_permittivity": 6.29, "refractive_index_at_589_nm": 2.73, "refractive_index_at_589_nm_by_polarisation": {"along a": 2.86, "along b": 2.64, "along c": 2.69}, "birefringence_at_long_wavelengths": 0.133, "birefringence_at_589_nm": 0.219, "abbe_number": null, "onset_of_direct_absorption_at_1_per_μm_eV": 2.27, "onset_above_band_gap_eV": 0.62, "onset_of_direct_absorption_at_10_per_μm_eV": 2.96, "direct_absorption_at_589_nm_per_μm": 0.014, "efficiency_of_an_ideal_solar_cell_0.5_μm_thick_by_direct_absorption_percent": 10.9}, "structure": {"cell": {"a": 4.623, "b": 14.78, "c": 11.613}, "sites": [["Li", "4c", 0, 0.4739, 0.25], ["Ba", "4c", 0, 0.7506, 0.25], ["Pu", "4a", 0, 0, 0], ["Te", "4c", 0, 0.0752, 0.25], ["Te", "8f", 0, 0.3622, 0.0604]], "relaxed_in": "r²SCAN+rVV10", "starting_structure": "a calculated one from the Open Quantum Materials Database"}, "ground_state": {"method": "r²SCAN+rVV10", "program": "dft", "energy_above_hull_meV_per_atom": 0, "magnetic_order": "antiferromagnetic"}, "notes_on_the_results": {"notes": ["Every transition is moved up by 1.23 eV, which makes the least direct gap 2.09 eV, as in HSE06. The band gap in HSE06 is 1.65 eV, and without phonons nothing is absorbed between the two.", "The transition across r²SCAN+rVV10's least direct gap is forbidden or nearly so: its Kane energy 2|p|²/m is under 0.01 eV. The first transition at that point whose mean Kane energy is 1 eV or more lies 1.11 eV higher.", "The polarisations' onsets lie close together: their spread, from where one reaches 1 per μm to where all do, is 0.07 eV.", "Up to 9 eV, the mean ε₂, smoothed by 0.1 eV, has peaks of 6.4 at 4.1 eV and 9.6 at 5.6 eV.", "Light of 589 nm lies above the direct gap, so the index there is the real part of a complex one, which we haven't tested and which can change fast with the wavelength. The mean index rises by 0.1844 from 656 to 486 nm, for an Abbe number of 9.4, which doesn't count, since the crystal absorbs at or near those wavelengths.", "Sunlight (AM1.5G) offers 24.1 mA/cm² above the band gap of 1.65 eV, of which a film 500 nm thick on a mirror, with no reflection at its front, absorbs 8.9 by direct transitions. With only the radiative loss of a perfect absorber with that gap, a film's efficiency would be 10.9%. With so indirect a gap a real film also absorbs with a phonon's help, as silicon does, and could be far more efficient. That is as uncertain as the absorption near the edge.", "The shift exceeds the gap that it corrects, so the strength of the absorption near the edge is uncertain. Where that absorption is strong, the index is uncertain too, even at long wavelengths. In a magnet one shift for all transitions is crude, and those within an ion's own shell, which colour many such crystals, are missing. With Pu, spin–orbit coupling could lower the edge by anything from almost nothing to about 1.2 eV, and no value from this spectrum is corrected for that. If p, d or f levels of Pu and Te form a band edge, spin–orbit coupling mixes them, which can brighten a weak or forbidden transition, though not one that parity forbids. r²SCAN+rVV10 misplaces the f levels of Pu, so the transitions from or to them are unreliable.", "The order of its spins splits polarisations that the given structure makes alike, so the spread of the onsets is unsure, and the birefringence may owe something to that order.", "The remaining notes are on the crystal's structure and ground state.", "The ground state's moments on plutonium are the spins alone, without the orbital moments that spin–orbit coupling brings. The real moments on plutonium, and their order, may be quite different, or they may vanish.", "In rougher runs, whose k-points may differ, another magnetic order lies only 3.8 meV per Pu above the one that is given, and has a gap in r²SCAN+rVV10 that is about 0.3 eV narrower.", "The ground state's band edges weren't searched for again with spin–orbit coupling, so its gap with that may be too wide."]}, "run_times": {"this_property": ["HSE06 single point with band energies, 2 runs (24 atoms, 12 k-points, bands at 7 k-points, spin-polarised): 25 to 76 min each on 32 vCPUs (Intel Xeon).", "PBEsol+U single point, 2 runs (24 atoms, 4 k-points, spin-polarised): 38 s to 2.6 min each on 4 vCPUs (Intel Xeon).", "PBEsol+U search for the lowest filling of the orbitals (24 atoms, 4 k-points, spin-polarised, light settings): 7.3 min on 4 vCPUs (Intel Xeon).", "HSE06 single point with band energies, with its SCF unconverged (24 atoms, 12 k-points, bands at 7 k-points, spin-polarised): 6.8 min on 32 vCPUs (Intel Xeon).", "r²SCAN+rVV10 single point with independent-particle optics, 2 runs (24 atoms, 48 k-points, spin-polarised): 5.3 min (1 k-point for the optics, 107 empty bands) and 63 min (204 empty bands, k·p interpolation between the k-points) on 16 vCPUs.", "Together these used 76 vCPU-hours."]}}